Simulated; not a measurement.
{"formula": "Sm2SCl4", "space_group": "C2/c", "property": "Bader charges", "method": {"name": "r²SCAN, with Bader's analysis of the density", "program": "our DFT code", "known_error": "In our tests on ten compounds of lanthanides with 4f in the core, our DFT code's charge on the lanthanide was 0.03 to 0.08 e higher than VASP's, and no other element's differed by more."}, "notes": ["A Bader charge is not an oxidation state: in a salt it's usually smaller, and in an alloy it also counts how the atoms share the space.", "Our own script averages the atoms' charges, and gives any maximum of the density on a bond between two like atoms of a non-metal or metalloid to those atoms.", "The remaining notes are on the crystal's structure and ground state.", "Sm is calculated as trivalent, with its 4f electrons held in the core, so their moment and levels are left out. Its PAW file is pslibrary's, regenerated with an added f projector that was set by agreement with VASP.", "Sm's empty 4f level may really lie below the conduction band, and narrow the gap.", "The gap in r²SCAN is usually too narrow, unless a real 4f level lies inside it."], "values": {"mean_charges_e": {"Sm": 2.1, "S": -1.23, "Cl": -0.74}, "mean_basin_volumes_Å3": {"Sm": 17.1, "S": 26.4, "Cl": 27.5}}, "structure": {"cell": {"a": 15.259, "b": 6.429, "c": 7.032, "beta": 98.06}, "sites": [["Sm", "8f", 0.1073, 0.2072, 0.0778], ["S", "4e", 0, 0.9347, 0.25], ["Cl", "8f", 0.0885, 0.3952, 0.4245], ["Cl", "8f", 0.2202, 0.0804, 0.8198]], "relaxed_in": "r²SCAN", "starting_structure": "a measured one from the Crystallography Open Database"}, "ground_state": {"method": "r²SCAN", "program": "our DFT code", "energy_above_hull_meV_per_atom": 2, "magnetic_order_without_4f_moments": "none"}, "run_times": {"this_property": ["Our DFT code, r²SCAN single point with Bader charges (14 atoms, 120 k-points): 10 s on 16 vCPUs (AMD EPYC)."]}}